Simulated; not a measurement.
{"formula": "Y3MnS6", "space_group": "Cmc2_1", "property": "orbital make-up of the electronic states", "method": {"name": "r²SCAN, with Löwdin's projections of the states", "program": "our DFT code", "known_error": "In our tests on 61 crystals, our DFT code and VASP agreed within 0.05 eV on a centre and 1 point on a share nine times in ten, but another choice of orbitals often changes a share by 10 to 60% of itself, and typically moves a centre by 0.1 eV, or by 0.3 for an early metal's d and 0.7 for a metal's p."}, "notes": ["Our DFT code projects the states on free atoms' orbitals, made orthogonal by Löwdin's method, and our own script averages over energy, so counts and shares are approximate.", "A shell's centre is the mean energy of the middle 80% of its filled states, over all its element's atoms, and its marks are the means around their 10% and 90% points. Its count includes its share of the bonds, so a formally empty shell has one too.", "Energies are from the valence-band top, and states are counted down to −12 eV, or −17 for Y 4d and S 3p. A shell may have gaps between its marks, so its centre is a mean and needn't be a level. Weight in a distant band can pull a mark far out, and the centre too.", "The shares of the highest filled and the lowest empty state are means over any states that are degenerate with them. Those within 0.3 eV can differ, since a flatter band nearby can outweigh that state.", "The rest of the states lies in shells that aren't named, such as most elements' outer s, or in no orbital, as between the atoms. Most metals' empty p shells aren't projected on, so their neighbours' counts and shares take in part of that weight.", "The d shell of Y is wide enough to take in part of the neighbours' states, so its weight in the filled states can be too high.", "The remaining notes are on the crystal's structure and ground state.", "r²SCAN can choose the wrong magnetic order, or give one to a crystal that really has none."], "caution": "The crystal's structure or ground state is in some doubt; see the notes after the results.", "structure": {"cell": {"a": 10.475, "b": 13.359, "c": 6.549}, "sites": [["Y", "4a", 0, 0.0983, 0], ["Y", "8b", 0.1809, 0.4024, 0.0779], ["Mn", "4a", 0, 0.2979, 0.6122], ["S", "4a", 0, 0.2786, 0.2604], ["S", "4a", 0, 0.4611, 0.7644], ["S", "8b", 0.1636, 0.0278, 0.2889], ["S", "8b", 0.1623, 0.233, 0.7971]], "relaxed_in": "r²SCAN", "starting_structure": "a calculated one from the Alexandria database"}, "values": {"filled_shells": {"Y 4d": {"electrons_per_atom": 1.7, "centre_eV": null, "lower_mark_eV": null, "upper_mark_eV": -1.0}, "Mn 3d": {"electrons_per_atom": 5.3, "centre_eV": -2.84, "lower_mark_eV": -4.1, "upper_mark_eV": -0.7}, "S 3p": {"electrons_per_atom": 4.8, "centre_eV": -2.3, "lower_mark_eV": -3.9, "upper_mark_eV": -0.7}}, "shares_within_0.3_eV_of_the_valence_band_top_percent": {"S 3p": 65, "Mn 3d": 24, "Y 4d": 7, "the rest": 4}, "shares_within_0.3_eV_of_the_conduction_band_bottom_percent": {"S 3p": 61, "Mn 3d": 29, "Y 4d": 6, "the rest": 4}, "shares_of_the_highest_filled_state_percent": {"S 3p": 68, "Mn 3d": 23, "Y 4d": 6, "the rest": 3}, "shares_of_the_lowest_empty_state_percent": {"S 3p": 57, "Mn 3d": 32, "Y 4d": 6, "the rest": 5}}, "ground_state": {"method": "r²SCAN", "program": "our DFT code", "energy_above_hull_meV_per_atom": 83, "magnetic_order": "antiferromagnetic"}, "notes_on_the_results": {"notes": ["Part of Y 4d lies far down, among the s bands, which pull its lower mark down to −11.9 eV, and can pull its centre too, which comes out at −3.52 eV, so neither is given as a value.", "The remaining notes are on the crystal's structure and ground state.", "Calculated moments can open a gap as narrow as this crystal's in one that is really a metal, as r²SCAN's do in TaSe₂, though a real gap may also be wider."]}, "run_times": {"this_property": ["Our DFT code, r²SCAN single point with density of states (40 atoms, 36 k-points, 252-point k-mesh for the density of states, spin-polarised): 22 min on 16 vCPUs (AMD EPYC)."]}}